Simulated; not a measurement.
{"formula": "ZnP2S6", "space_group": "C2/c", "property": "point defect", "of": {"defect": "interstitial S"}, "method": {"name": "HSE06 supercell at one k-point, with the atoms held where r²SCAN left them after a search in PBEsol, and corrected for its size", "program": "VASP 6.6.1, with our DFT code for the band gap and the permittivities, and pydefect 0.10.1 for the correction"}, "notes": ["Charges from 0 to −2 were calculated, in a supercell of 54 atoms whose images lie 11.2 Å apart. There, at one mean-value k-point, away from Γ, VASP relaxed nine defect structures with PBEsol, and then, with r²SCAN, the best at each charge that the defect held. A relaxation stops, often at its first step in the second functional, once it is predicted to gain under 4 meV more in the first or 8 meV in the second, and that gain is counted. One that runs out of steps may have up to 50 meV left. The size correction (after Kumagai and Oba) uses a static permittivity of 7.5 to 10.8 by axis.", "Each charge's spin was chosen at a k-point that splits degenerate levels, and in PBEsol unless another came close there, so a higher one may be the true one. Only its likeliest places were calculated, so a lower one may have been missed. Only the nearest neighbours are listed, so longer bonds may be left out.", "The remaining notes are on the crystal's structure and ground state.", "The gap in r²SCAN is typically 20 to 30% too narrow, by our tests."], "caution": "Some of these results are doubtful; see the notes after them.", "structure": {"cell": {"a": 12.508, "b": 12.54, "c": 5.671, "beta": 116.63}, "sites": [["Zn", "4e", 0, 0.2132, 0.25], ["P", "8f", 0.219, 0.4152, 0.3005], ["S", "8f", 0.1067, 0.0864, 0.5923], ["S", "8f", 0.1299, 0.2854, 0.1034], ["S", "8f", 0.1515, 0.44, 0.5793]], "relaxed_in": "r²SCAN", "starting_structure": "a calculated one from the Alexandria database"}, "values": {"host_band_gap_eV": 3.04, "stable_charges": [0, -1, -2], "further_charges_may_be_stable": true, "transition_levels": [{"charges": "0/-1", "above_valence_band_eV": 2.4, "below_conduction_band_eV": 0.64}, {"charges": "-1/-2", "above_valence_band_eV": 2.85, "below_conduction_band_eV": 0.2}]}, "ground_state": {"method": "r²SCAN", "program": "our DFT code", "energy_above_hull_meV_per_atom": 45, "magnetic_order": "none"}, "notes_on_the_results": {"notes": ["VASP then ran HSE06 on four of the defect's structures and on the perfect cell, with the atoms held. Those are the states that were stable in r²SCAN or might become so, and the hybrid hasn't tested any other charge. The valence-band top is the perfect cell's highest level, moved by r²SCAN's step from its k-point to the true top, and the gap of 3.0 eV is HSE06's by our DFT code.", "As the Fermi level rises through the gap, the defect's charge goes from 0 to −1, then −2. (0/−1) lies 2.40 eV above the valence-band top and 0.64 eV below the conduction-band bottom. (−1/−2) lies 2.85 eV above the valence-band top and 0.20 eV below the conduction-band bottom. No positive state was found to be stable in the gap.", "Counting from the valence-band top, the study from r²SCAN's energies, in the same gap, has (0/−1) at 2.27 eV; (−1/−2) at 2.92 eV.", "At a charge of −2, it has 1 S at 2.06 Å and 1 P at 2.17 Å, and 2 S atoms have moved 0.7 to 0.9 Å off their sites. At a charge of −1, with one unpaired electron and 56% of the atoms' spin on one P and one S, it has 1 S at 2.06 Å and 1 P at 2.14 Å, and one S atom has moved 0.8 Å away from it. At a charge of 0, it has 1 S at 2.02 Å and 1 P at 2.13 Å, and one S atom has moved 0.9 Å away from it.", "No run was made at a positive charge, since the search stops where PBEsol shows no level of the defect's own for more holes, so such a state isn't ruled out. That near the conduction-band bottom, and at so high a charge, (−1/−2) may not lie in the gap at all, given the error of the correction for the cell's size.", "In the study in r²SCAN, the last electron at a charge of −1 and −2 is bound hardly more deeply, if at all, than one that traps itself in the perfect crystal, which gains 0.64 eV with its self-interaction avoided. So it may belong or pass to the host, and those charges may not be stable. HSE06 often makes so wide a gap too narrow, by a few tenths of an eV or, in the widest, by over 2 eV, so levels may lie further from one edge or both than is given, and one just inside the true gap may be missed."], "on_the_method": {"known_error": "This sort of defect wasn't checked systematically, but donors' levels deeper than 0.1 eV were 0.3 eV from measured ones on average, and anion vacancies' 0.5 eV."}}, "run_times": {"this_property": ["Our DFT code, r²SCAN single point (18 atoms, 24 k-points): 16 s on 4 vCPUs (Intel Xeon).", "Our DFT code, HSE06 single point with band energies (18 atoms, 24 k-points, bands at 3 k-points): 69 s on 16 vCPUs (AMD EPYC).", "Our DFT code, r²SCAN single point with band energies (18 atoms, 45 k-points, bands at 4 k-points): 18 s on 4 vCPUs (Intel Xeon).", "Our DFT code, r²SCAN DFPT Γ-point phonons, permittivity and Born charges with their ground state (18 atoms, 45 k-points, further k-points of its own for the field's response): 35 s on 16 vCPUs (AMD EPYC).", "pydefect, finite-size charge corrections, 17 runs: 2 to 4 s each on 4 vCPUs (AMD EPYC), summing to 39 s.", "Its runs, timed or not, include those on the perfect crystal, and the semilocal search for the defect's structures."]}}